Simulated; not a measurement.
{"material": "amorphous In₂O₃", "defect": "Y in place of In", "method": "These results are calculated by density functional theory, in the hybrid HSE06 unless a key names another functional. The film is modelled by 6 periodic cells, with no surface, which were chosen from 8 for a low energy and a wide gap. First the learned potential PET-MAD-S 1.6 quenched them from the melt at about 60 K/ps, with springs to keep hot anions from pairing. r²SCAN then aged each by keeping whichever of over 100 local disturbances lowered it, and r²SCAN+rVV10 relaxed it to zero stress. Plain r²SCAN then relaxed its atoms once more. Each site is a random In atom of a cell. The film only relaxes about the defect, and isn't melted or annealed with it, so an impurity that was there during growth may be bonded otherwise. Our plane-wave PAW DFT code relaxed each charge at fixed volume and spin, first in r²SCAN (500 eV) from distorted starts and from the neighbouring charges' structures, and then in HSE06 (450 eV) from the best of those, at the k-point (¼, ¼, ¼), with Γ too for the band edges. Spin–orbit coupling and zero-point motion are left out. Charged cells have Kumagai and Oba's correction, and vertical levels that of Gake et al., both in our own code, with the film's dielectric constants from perturbation theory in r²SCAN, at Γ in one to three of its cells.", "known_error": "In our tests, mostly on vacancies, H and main-group guests in oxides and nitrides, a site's thermodynamic level in HSE06 moved by 0.05 eV in VASP at the same structures (root mean square), by 0.2 in a cell four times as large, and by 0.2 with 60% more starts, which moved a mean of six sites by 0.1. Most hardly moved, and a few by 1 eV or more. Those starts moved HSE06's vertical levels by 0.4 eV, and formation energies in both HSE06 and r²SCAN by 0.2, apart from two sites in Si₃N₄. Where we compared them, HSE06's gaps of such cells lay from about 1.5 eV under measured ones (SiO₂ and AlN) to about 1 over (Nb₂O₅), so whether a level near an edge is in a real film's gap isn't settled.", "check_against_measurements": "In HSE06, eleven vertical levels in amorphous oxides were 0.9 eV from measured absorption, photoemission and detrapping energies (root mean square), which misses our bar of 0.6, though an absorption also has the attraction that these leave out. The error in a change was 1.2 eV, against 2.1 for predicting none. HSE06's thermodynamic levels in two silicate glasses failed against redox potentials in melts: under 80% of pairs were in order, and changes were worse than predicting none. A melt compensates each charge and these cells don't, and the errors follow the defect's charge, by about 1 eV for each unit.", "definitions": "A level is the Fermi level at which two relaxed charges are equal in energy, whatever barrier lies between them. A vertical level keeps the atoms of its first charge, and has no attraction between electron and hole. Each method's edges are its own highest filled and lowest empty levels of the same cell with nothing added. They can be tail states, and they and the film's own traps can lie on the miscoordinated atoms that a fast quench leaves. U is the level at which a charge gains an electron less that at which it loses one. It is given only at sites where every carrier is on or beside the defect, and the spin on the Y changes in both steps with no bond between anions made or broken, so its mean needn't be the difference of the mean levels. A carrier counts as spread if under about half of it lies in a sphere of 15 atoms' volume. So small a cell can't hold a shallow, hydrogen-like state. A state with no unpaired electron is spin-restricted. Each method has its own state of each charge, which is the lowest that it found, except that one with a spread carrier has to be 0.7 eV lower to count, and one with a carrier trapped elsewhere 0.5 eV. Charges that weren't tried can be lower, as the film itself can trap further carriers. A bond is any contact within 0.45 Å of the covalent radii's sum that no third atom bridges at over 80°. Formation energies have the Fermi level at the method's own valence edge, and exchange atoms with hcp Y and tetragonal In. They leave out what the glass itself gained, where undoing the defect shows a gain. If the Y held all the change, its formal valence would be the charge plus 3. An atom's spin or share is that in its Voronoi cell.", "charges_tried": ["+1", "0", "−1"], "site": "1 of 6", "place_angstrom": [9.63, 8.28, 7.76], "bonds_of_the_In_that_was_there_in_r2scan": "O at 2.12, O at 2.14, O at 2.17, O at 2.21, O at 2.25, O at 2.25 Å", "the_host_cells_atoms_by_number_of_bonds_in_r2scan": {"In": {"5": 13, "6": 28, "7": 1}, "O": {"3": 12, "4": 51}}, "structure_before_relaxing_made_from_the_r2scan_host": {"lattice_angstrom": [[11.032, 0.12, -0.12], [0.121, 11.403, -0.137], [-0.122, -0.139, 10.785]], "positions_angstrom": {"In1": [1.84, 6.7, 9.29], "In2": [9.65, 4.87, 6.31], "In3": [7.88, 2.33, 7.94], "In4": [6.54, 10.0, 7.52], "In5": [6.27, 4.1, 5.9], "In6": [9.14, 10.82, 5.7], "In7": [10.49, 5.0, 2.98], "In8": [1.48, 9.78, 8.03], "In9": [4.71, 3.44, 9.56], "In10": [9.07, 2.32, 4.21], "In11": [7.63, 8.54, 10.56], "In12": [1.3, 7.07, 5.53], "In13": [3.9, 9.38, 10.35], "In14": [7.4, 5.58, 8.67], "In15": [5.98, 8.79, 2.44], "In16": [9.4, 11.39, 9.0], "In17": [10.43, 6.89, 0.0], "In18": [6.09, 0.4, -0.04], "In19": [8.51, 10.86, 2.52], "In20": [4.2, 5.75, 4.13], "In21": [5.63, 0.68, 4.68], "In22": [3.38, 11.33, 2.55], "In23": [8.11, 2.72, 0.98], "In24": [0.84, 10.87, 4.02], "In25": [10.73, 3.53, 9.24], "In26": [0.56, 1.65, 6.93], "In27": [2.47, 4.25, 6.71], "In28": [9.64, 7.98, 3.02], "In29": [0.61, 9.61, 0.47], "In30": [5.18, 3.11, 2.17], "In31": [4.46, 6.92, 7.6], "In32": [0.08, 1.75, 1.26], "In33": [7.37, 5.61, 2.56], "In34": [3.83, 9.44, 5.34], "In35": [2.07, 2.82, 3.87], "In36": [2.38, 7.63, 2.38], "In37": [2.73, 0.99, 10.05], "In38": [7.23, 7.51, 5.22], "In39": [3.84, 1.33, 7.13], "In40": [2.28, 4.39, 0.65], "In41": [5.04, 6.34, 0.45], "O42": [11.32, 8.32, 9.04], "O43": [1.25, 2.34, 10.48], "O44": [8.19, 3.18, 5.94], "O45": [7.68, 1.35, 9.94], "O46": [2.03, 0.44, 7.96], "O47": [2.35, 4.81, 4.66], "O48": [10.49, 6.82, 6.45], "O49": [4.59, 5.3, 6.25], "O50": [3.22, 8.25, 8.75], "O51": [1.77, 9.74, 2.3], "O52": [2.76, 11.08, 4.61], "O53": [3.21, 3.07, 8.21], "O54": [5.43, 2.2, 6.05], "O55": [7.74, 0.29, 7.35], "O56": [4.25, 8.27, 1.21], "O57": [9.4, 1.28, 2.34], "O58": [3.17, 7.62, 4.33], "O59": [4.07, -0.02, 0.77], "O60": [2.27, 2.23, 5.83], "O61": [5.77, 9.8, 9.49], "O62": [5.76, 6.7, 9.25], "O63": [0.51, 6.91, 3.53], "O64": [2.31, 6.27, 7.27], "O65": [6.32, 3.76, 8.32], "O66": [4.71, 1.2, 9.24], "O67": [3.56, 5.47, -0.8], "O68": [9.75, 8.83, 0.98], "O69": [7.11, 10.25, 1.09], "O70": [8.75, 7.01, 9.4], "O71": [9.45, 6.16, 1.63], "O72": [8.15, 9.0, 6.35], "O73": [1.39, 7.55, 0.58], "O74": [6.29, 4.51, 0.84], "O75": [9.89, 3.36, 0.29], "O76": [3.86, 2.96, 0.55], "O77": [7.71, 0.51, 4.41], "O78": [5.44, 8.33, 6.4], "O79": [8.49, 3.82, 2.78], "O80": [10.48, 10.32, 7.35], "O81": [6.51, 1.6, 1.68], "O82": [0.45, 3.77, 7.38], "O83": [7.8, 9.0, 3.48], "O84": [1.85, 9.01, 6.16], "O85": [5.81, 4.33, 3.77], "O86": [10.61, 3.81, 4.65], "O87": [10.48, 0.92, 5.24], "O88": [7.49, 5.86, 6.55], "O89": [0.61, 5.17, 10.15], "O90": [10.02, 1.73, 8.23], "O91": [4.06, 1.83, 3.42], "O92": [5.01, 10.98, 6.34], "O93": [8.71, 6.36, 4.12], "O94": [8.34, 9.6, 8.96], "O95": [6.86, 7.3, 1.11], "O96": [2.03, 10.34, 10.03], "O97": [5.9, 6.99, 3.65], "O98": [10.11, 9.96, 3.85], "O99": [1.35, 1.07, 2.79], "O100": [1.04, 3.75, 2.24], "O101": [5.05, 10.3, 3.54], "O102": [3.52, 5.69, 2.01], "O103": [8.98, 4.29, 8.34], "O104": [10.66, 11.5, -0.05], "Y105": [9.63, 8.28, 7.76]}}, "gap_in_hse06_ev": 2.2, "gap_in_r2scan_ev": 1.18, "levels": [{"charges": "+1/0", "above_valence_edge_in_hse06_ev": 0.8, "below_conduction_edge_in_hse06_ev": 1.4, "above_valence_edge_in_r2scan_ev": 0.16, "notes_on_hse06": ["Here a carrier lies mainly on the film's atoms beyond the defect's first neighbours at charge +1, in a trap that the film has anyway or that the defect made."]}, {"charges": "0/−1", "above_valence_edge_in_hse06_ev": null, "below_conduction_edge_in_hse06_ev": null, "notes_on_hse06": ["Here there is no value, as a carrier is spread over the cell at charge −1."]}], "states_in_hse06": [{"charge": "+1", "unpaired_electrons": 1, "carriers": "some trapped elsewhere in the film", "lowest_of_the_charges_tried_at_fermi_levels": "below 0.80 eV", "formation_energy_in_r2scan_ev": -5.05, "correction_included_in_hse06_ev": 0.1, "bonds_of_the_added_Y": "O at 2.18, O at 2.22, O at 2.25, O at 2.29, O at 2.30, O at 2.31 Å", "atoms_with_most_spin": [{"atom": "O52", "spin": 0.75, "from_the_added_atom_angstrom": 5.5, "bonds": "In at 2.13, In at 2.21 Å"}, {"atom": "O84", "spin": 0.23, "from_the_added_atom_angstrom": 3.8, "bonds": "In at 2.06, In at 2.13, In at 2.18 Å"}], "other_minima": [{"uncorrected_energy_over_this_in_hse06_ev": 0.22, "unpaired_electrons": 1}, {"uncorrected_energy_over_this_in_hse06_ev": 0.59, "unpaired_electrons": 1, "carriers": "on or beside the defect"}], "unpaired_electrons_tried_in_either_method": [1], "starts": {"HSE06": 3, "r²SCAN": 15}, "largest_force_ev_per_angstrom": 0.035, "relaxed_positions_of_atoms_that_moved_over_0.15_angstrom": {"In23": [7.98, 2.97, 0.76], "In24": [0.56, 11.08, 3.72], "In30": [5.2, 2.97, 2.24], "In35": [1.67, 3.0, 4.0], "O48": [10.56, 6.71, 6.35], "O52": [2.34, 10.92, 4.89], "O57": [9.75, 1.0, 2.59], "O81": [6.65, 1.63, 1.62], "O91": [4.25, 1.59, 3.49], "O99": [1.49, 1.21, 2.79], "O101": [4.86, 10.21, 3.61]}}, {"charge": "0", "unpaired_electrons": 0, "lowest_of_the_charges_tried_at_fermi_levels": "above 0.80 eV", "formation_energy_in_r2scan_ev": -4.9, "bonds_of_the_added_Y": "O at 2.19, O at 2.20, O at 2.27, O at 2.30, O at 2.30, O at 2.30 Å", "unpaired_electrons_tried_in_either_method": [0], "starts": {"HSE06": 1, "r²SCAN": 7}, "largest_force_ev_per_angstrom": 0.012}, {"charge": "−1", "unpaired_electrons": 1, "carriers": "some spread over the cell", "bonds_of_the_added_Y": "O at 2.19, O at 2.20, O at 2.26, O at 2.29, O at 2.30, O at 2.30 Å", "atoms_with_most_spin": [{"atom": "In21", "spin": 0.02, "from_the_added_atom_angstrom": 6.4, "bonds": "O at 2.05, O at 2.10, O at 2.17, O at 2.22, O at 2.31 Å"}], "unpaired_electrons_tried_in_either_method": [1], "starts": {"HSE06": 2, "r²SCAN": 8}, "largest_force_ev_per_angstrom": 0.008}]}